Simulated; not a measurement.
{"formula": "Na2MgAlF7", "space_group": "Imma", "property": "barrier to an ion's migration", "of": {"ion": "Na", "charge": 1, "mechanism": "vacancy", "path": "the easiest"}, "method": {"name": "r²SCAN in a supercell, on paths from nudged elastic bands in the learned potential PET-MAD", "program": "The DFT code, with UPET 0.3.1 and ASE 3.30 for the paths", "known_error": "For vacancies of singly charged cations in eleven crystals in our tests, plain r²SCAN missed measured barriers by 0.1 eV on average, and at worst by 0.3 eV."}, "notes": ["The barrier is the least energy, above the lowest form of one isolated vacancy, at which the hops that were found join into an endless path. The energy to make the vacancy, its binding to other defects, and zero-point motion are left out.", "The supercell has 88 atoms and repeats every 10.1 Å, with the crystal's lattice held. The vacancy is made by removing Na⁺, against a uniform background charge, so no polaron goes with it.", "The potential's own figures, the neighbours at the saddle and the size corrections come from structures that the learned potential PET-MAD relaxed and DFT didn't. The potential was trained on r²SCAN, and has no notion of charge.", "Each energy has its own size correction, for the strain between the defect and its periodic copies, which the potential finds in a cell of 176 atoms.", "An element's sites are numbered in the order in which the structure lists them.", "The search follows a limited number of forms and hops, and can miss a lower path.", "Fixed settings of the search for hops, unless a run says otherwise: BFGS relaxes the defect's forms to 0.015 eV/Å or for 150 steps, whichever comes first. Each hop is first relaxed halfway along, in up to 5 of the roomiest ways past the atoms in between. Only hops that may bear on a barrier, and a few more, get a band, by one of those ways. Another way gets one only if its middle lies below that band's top, so a lower way can be missed. A band starts with 5 to 9 images between its ends, and has springs of 1 eV/Å² and the improved tangent. FIRE moves it to 0.3 eV/Å or for 25 steps, and then, with its top image climbing and looser limits for the others, to 0.04 eV/Å or for 80 steps. A band that passes a resting place is split there. A top image that hasn't settled is then moved on its own, by BFGS. A hop is given up if its ends relax to other places, if over 0.12 eV/Å is left on its top image, or if an atom jumps over 2.2 Å between images. In a larger cell BFGS relaxes each form and saddle to 0.01 eV/Å or for 110 steps, with a saddle kept from moving along its unstable mode, or along its band if none is found. It counts as lost there if its fastest atom's distance to one of its 4 nearest neighbours changes by over 0.3 Å. Any band still running 120 minutes into the search is stopped, and so is any relaxation at 180 minutes.", "Fixed settings of the denser bands in PET-MAD: up to 12 hops that still have no saddle, and may decide the easiest path or the barrier that was asked for, get such bands from two starts, and keep the lower. Those have 7 to 35 images between their ends, whatever number the run has set, and springs of 5 eV/Å². FIRE moves them whole for up to 250 steps, and only then do their top images climb, by BFGS. They are given up 220 minutes into the search, and in this potential the search's other two limits on time are 180 minutes longer than usual.", "Fixed settings of DFT's correction of a hop: it takes up to 10 quasi-Newton steps, which start from the potential's force constants and move no atom over 0.2 Å. They end once the next is predicted to change the energy by under 0.02 eV, or 0.06 after the last that is allowed, and that change is added. A saddle whose first forces reach 0.15 eV/Å (rms) is also tested by a step off it, if any step is left.", "The remaining notes are on the crystal's structure and ground state.", "The gap of a halide in r²SCAN is typically 25 to 35% too narrow, by our tests."], "caution": "Some of these results are doubtful; see the notes after them.", "structure": {"cell": {"a": 7.027, "b": 9.977, "c": 7.299}, "sites": [["Na", "4a", 0, 0, 0], ["Na", "4c", 0.25, 0.25, 0.25], ["Mg", "4d", 0.25, 0.25, 0.75], ["Al", "4b", 0, 0, 0.5], ["F", "4e", 0, 0.25, 0.8638], ["F", "8h", 0, 0.0867, 0.2784], ["F", "16j", 0.186, 0.1125, 0.569]], "relaxed_in": "r²SCAN", "starting_structure": "a measured one from the Crystallography Open Database"}, "values": {"barrier_eV": 0.38, "path_crosses_the_crystal": "along a", "hops_calculated_in_DFT": [{"between": "Na2 and Na2", "length_Å": 3.51, "direction": "along a", "saddle_above_the_lowest_form_eV": 0.38}], "neighbours_of_the_moving_ion": {"at_the_limiting_saddle": "3 F at 2.13 to 2.28 Å and 2 Na at 3.08 Å", "nearest_other_atom_there": "F at 3.22 Å", "nearest_F_there_had_they_not_moved": "1.75 to 2.38 Å", "nearest_F_when_it_is_on_its_lattice_site": "8 at 2.40 to 2.74 Å"}, "size_correction_in_the_barrier_eV": 0.03, "by_the_learned_potential_alone": {"barrier_eV": 0.39, "energies_along_the_limiting_hop_without_size_correction_eV": [0.01, 0.08, 0.14, 0.28, 0.37, 0.3, 0.17, 0.07, 0.0], "limiting_hop_bows_by_Å": 0.7}}, "ground_state": {"method": "r²SCAN", "program": "dft", "energy_above_hull_meV_per_atom": 0, "magnetic_order": "none"}, "notes_on_the_results": {"notes": ["As the potential relaxes it, without DFT, the vacancy is lowest at Na2. It is 0.23 eV higher at Na1.", "For the vacancy and the saddle, DFT's energy is that of a structure which the potential relaxed and DFT didn't, since DFT's forces on it were already small.", "On the potential's vacancy and saddle, r²SCAN found forces of 0.03 eV/Å (rms), for which the change from relaxing, under 0.02 eV, was only estimated.", "Of 4 candidate hops, the potential has a finished band for 2. With no correction for the cell's size, it has the limiting hop's top at 0.37 eV. The lowest hop that this calculation left to the potential is one from Na2 to Na1, of 3.55 Å along ⟨111⟩, with its top at 0.52 eV. Those with no finished band include one from Na1 to Na1, of 4.99 Å along b, whose roughly relaxed middle lies at 1.59 eV.", "Joining hops into one network in all three directions takes 0.58 eV, by a calculation that rests partly on structures which only the potential relaxed.", "In the supercell the potential has 0.37 eV for the saddle that limits its own easiest path, and on the same structures, with no atom moved, a second potential, PET-OMat, has 0.35 eV."]}, "run_times": {"this_property": ["The learned potential PET-MAD, relaxations and nudged elastic bands for a vacancy's hops, then single points of the smaller cell in PET-OMat (87 atoms, at least 2 paths, minima and saddles relaxed again with 175 atoms): 5.3 min on 16 vCPUs (AMD EPYC).", "The learned potential PET-MAD, finite-difference Hessian to precondition DFT's steps, 2 runs (87 atoms): 77 to 78 s each on 4 vCPUs (AMD EPYC).", "r²SCAN single point, 2 runs (87 atoms, 1 k-point, charged cell): 15 to 17 s each on 4 vCPUs (AMD EPYC).", "Together these used 98 vCPU-minutes."]}}